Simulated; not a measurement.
{"formula": "K2Hg3Sn2S8", "space_group": "Aea2", "property": "relaxed structure and ground state", "method": {"name": "B3LYP", "program": "dft", "in_general": "The crystal is relaxed with density functional theory in a plane-wave PAW code, using B3LYP, a hybrid functional that was fitted to molecules, with a fifth of exact exchange, with spin. DFT starts from a learned potential's guess (PET-MAD or PET-OMat) where that lies near the starting structure, and from the starting structure too where the guess goes far. A few collinear magnetic orders are tried wherever a moment survives, and the relaxation keeps the starting symmetry unless such an order lowers it. All this is at 0 K, for perfectly ordered crystals, without zero-point energy, spin–orbit coupling, a Hubbard U or long-range dispersion forces. Here r²SCAN relaxes each crystal first and searches its magnetic orders. B3LYP then relaxes it again on a coarser k-mesh, and its energy is corrected to the usual mesh by the change that r²SCAN shows between the two. In HSE06, where we tested it, that leaves an error of about 2 meV per atom in an insulator, and up to 20 in a metal. Where both functionals give a crystal no moments and a gap of over 0.15 eV, and r²SCAN shows that the coarser mesh displaces its structure, that is corrected in the same way."}, "structure": {"cell": {"a": 20.242, "b": 10.064, "c": 9.263}, "sites": [["K", "8b", 0.1175, 0.2014, 0], ["Hg", "4a", 0, 0, 0.3762], ["Hg", "8b", 0.2479, 0.4587, 0.2012], ["Sn", "8b", 0.1378, 0.2116, 0.5155], ["S", "8b", 0.0346, 0.2247, 0.3747], ["S", "8b", 0.131, 0.0115, 0.6638], ["S", "8b", 0.1341, 0.4112, 0.6657], ["S", "8b", 0.2326, 0.2115, 0.3659]], "relaxed_in": "B3LYP", "starting_structure": "a measured one from the Crystallography Open Database", "before_relaxation": {"space_group": "Aea2", "cell": {"a": 19.563, "b": 9.853, "c": 8.467}, "sites": [["K", "8b", 0.1163, 0.2066, 0], ["Hg", "4a", 0, 0, 0.3543], ["Hg", "8b", 0.2452, 0.4607, 0.1953], ["Sn", "8b", 0.1332, 0.215, 0.5071], ["S", "8b", 0.0308, 0.2302, 0.3483], ["S", "8b", 0.125, 0.0108, 0.6609], ["S", "8b", 0.1328, 0.4167, 0.665], ["S", "8b", 0.233, 0.2126, 0.3537]]}}, "values": {"volume_Å3_per_atom": 31.45, "density_g_per_cm3": 4.13, "formation_energy_eV_per_atom": -0.592, "band_gap_eV": 2.7, "least_direct_gap_eV": 3.02, "magnetic_order": "none"}, "measured": ["Measured at an unlisted temperature: a = 19.563 Å, b = 9.853 Å and c = 8.467 Å (Liao et al., Journal of the American Chemical Society, 2003; COD 4114010). The relaxed volume is 15.6% larger. In the measured cell, the relaxed fractional coordinates put every atom within 0.18 Å of its measured place."], "notes_on_the_results": {"notes": ["Relaxed K₂Hg₃Sn₂S₈: space group Aea2, 30 atoms in the primitive cell, 31.45 Å³ per atom, 4.13 g/cm³", "Neighbours: K has 7 S at 3.28 to 3.86 Å [1 more S at 4.11 Å]. Hg1 has 2 S at 2.37 Å (179° apart) [2 more S at 3.46 Å]. Hg2 has 4 S (2 at 2.45 to 2.46 and 2 at 2.93 to 2.99 Å, the nearest two 164° apart) [HgS₄, with angles of 90 to 164°]. Sn has 4 S (1 at 2.37, 2 at 2.44 and 1 at 2.47 Å) [SnS₄ tetrahedron, angles 103 to 112°]. S1 and S3 have 1 Hg at 2.37 to 2.46 Å, 1 Sn at 2.44 to 2.47 Å (Hg–S–Sn 101 to 102°) and 2 K (1 at 3.32 to 3.37 and 1 at 3.76 to 3.86 Å). S2 has 1 Sn at 2.44 Å, 1 Hg at 2.45 Å (Sn–S–Hg 102°) and 2 K at 3.48 and 3.66 Å. S4 has 1 Sn at 2.37 Å, 2 Hg at 2.93 and 2.99 Å and 1 K at 3.28 Å. The shortest Hg–Sn distance is 3.74 Å.", "Formation energy: −0.592 eV per atom, from bcc K (space group Im-3m), solid Hg (space group R-3m), grey Sn (space group Fd-3m) and orthorhombic S₈ (space group Fddd).", "Magnetism: no moments.", "r²SCAN had relaxed the crystal to 28.29 Å³ per atom.", "Band gap (B3LYP): 2.70 eV, indirect, from the zone-boundary point k = (0, 1, 0) to Γ. The least direct gap is 3.02 eV, at Γ. On this structure r²SCAN's gap is 1.86 eV, and its least direct gap is 2.13 eV. Here k is in the reciprocal axes of the conventional cell."]}, "run_times": {"this_calculation": ["r²SCAN single point, 3 runs (30 atoms): from 22 s to 40 s (both of those: 48 k-points) on 16 vCPUs (AMD EPYC), summing to 96 s.", "r²SCAN single point (30 atoms, 9 k-points): 22 s on 4 vCPUs (AMD EPYC).", "r²SCAN relaxation (30 atoms, 16 k-points, 6 steps): 76 s on 16 vCPUs (Intel Xeon).", "B3LYP relaxation, 2 runs (30 atoms, 9 k-points): 81 s (2 steps) and 2.6 min (9 steps) on 32 vCPUs (AMD EPYC).", "r²SCAN single point with band energies, 2 runs (30 atoms, 16 k-points): 23 s (bands at 20 k-points) and 24 s (bands at 8 k-points) on 16 vCPUs (AMD EPYC).", "B3LYP single point with band energies (30 atoms, 9 k-points, bands at 1 k-point): 79 s on 32 vCPUs (Intel Xeon).", "Together these used 3.8 vCPU-hours."]}}